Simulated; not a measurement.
{"formula": "Cs3Ag2F7", "space_group": "I4/mmm", "property": "relaxed structure and formation energy", "method": {"name": "r²SCAN", "program": "dft", "known_error": "On oxides and halides in our tests, it missed measured formation enthalpies by 0.07 eV per atom and volumes by 1% on average. Its competing phases and elements may have used any of our builds. Put on one zero, their energies agreed within 0.13 meV per atom in nine of ten, but about one magnetic run in fifty ended in another state."}, "notes": ["A learned potential took the relaxation's first steps, and DFT finished it. No distortion of lower symmetry was looked for, except any that an order of spins or orbitals brings, so the crystal may be unstable against one.", "The hull is built from a list of measured and predicted phases of these elements, in the same method. Most of those were relaxed by a learned potential and then loosely by DFT, which in a few left the potential's cell as it was.", "In our tests the cohesive energies of 22 transition metals missed by 0.4 eV per atom on average, and a compound carries its elements' errors in proportion.", "The states at the Fermi level are averaged over about 0.1 eV.", "A label such as Cs1 counts that element's sites, in the structure's order.", "The formation energy is relative to bcc Cs, fcc Ag and F₂ molecules."], "caution": "Some of these results are doubtful; see the notes after them.", "values": {"formation_energy_eV_per_atom": -2.211, "energy_above_hull_meV_per_atom": 14, "cohesive_energy_eV_per_atom": 3.37, "band_gap_eV": 0.0, "states_at_fermi_level_per_eV_per_atom": 0.24, "unenhanced_sommerfeld_coefficient_mJ_per_K2_per_mol_of_atoms": 0.57, "density_g_per_cm3": 5.38, "volume_Å3_per_atom": 19.22, "magnetic_order": "none", "dimensions_of_bonding": 3, "is_polar": false, "nearest_neighbours_Å": {"Ag–F": 2.17, "Cs–F": 3.0}, "neighbours": {"Cs1": "12 F (8 at 3.10 and 4 at 3.15 Å) [CsF₁₂ cuboctahedron]", "Cs2": "9 F (1 at 3.00, 4 at 3.07 and 4 at 3.15 Å)", "Ag": "6 F (1 at 2.17, 1 at 2.18 and 4 at 2.23 Å) [AgF₆ octahedron]", "F1": "2 Ag at 2.17 Å (180° apart) and 4 Cs at 3.15 Å", "F2": "1 Ag at 2.18 Å and 5 Cs (1 at 3.00 and 4 at 3.15 Å)", "F3": "2 Ag at 2.23 Å (180° apart) and 4 Cs (2 at 3.07 and 2 at 3.10 Å)"}, "shortest_distances_of_other_pairs_Å": {"Cs–Ag": 3.79}, "lowest_mixture_of_other_formulas": [{"formula": "Cs2AgF4", "space_group": "Cmce", "share_of_atoms": 0.583, "formation_energy_eV_per_atom": -2.323, "structure_is_from": "the Materials Project"}, {"formula": "CsAgF3", "space_group": "I4/mcm", "share_of_atoms": 0.417, "formation_energy_eV_per_atom": -2.085, "structure_is_from": "the Materials Project"}], "energy_above_that_mixture_meV_per_atom": 13}, "structure": {"cell": {"a": 4.452, "c": 23.277}, "sites": [["Cs", "2a", 0, 0, 0], ["Cs", "4e", 0, 0, 0.184], ["Ag", "4e", 0, 0, 0.4067], ["F", "2b", 0, 0, 0.5], ["F", "4e", 0, 0, 0.3129], ["F", "8g", 0, 0.5, 0.093]], "relaxed_in": "r²SCAN", "before_relaxation": {"source": "a calculated one from the Alexandria database", "space_group": "I4/mmm", "cell": {"a": 4.545, "c": 23.581}, "sites": [["Cs", "2a", 0, 0, 0], ["Cs", "4e", 0, 0, 0.1836], ["Ag", "4e", 0, 0, 0.4062], ["F", "2b", 0, 0, 0.5], ["F", "4e", 0, 0, 0.3122], ["F", "8g", 0, 0.5, 0.0934]]}}, "notes_on_the_results": {"notes": ["Through its 6 F, Ag shares corners with 5 Ag (Ag–F–Ag 180°). That count leaves out Cs.", "The crystal lies 14 meV per atom above another structure of this formula, one built by analogy with a form of K₃Ag₂F₇, in space group Ccce. That structure has a formation energy of −2.225 eV per atom and 19.7 Å³ per atom, and is listed with 24 atoms in its primitive cell. On its own mesh of k-points, that structure's gap is 0.6 eV in r²SCAN (a full calculation may find another magnetic order, and a gap that differs by about 1 eV).", "No lower state came from starting with parallel or opposed spins. The first, coarse run had moments, which died in the relaxation.", "Its electrons could fill whole bands, but these overlap the next by at least 1.31 eV.", "By the formula's charges, there are holes on its Ag or its anions, which r²SCAN may spread too far. So the real crystal may have moments or a gap, as most other salts with such holes do in our calculations."]}, "run_times": {"relaxation_and_ground_state": ["The learned potential PET-MAD, first guess at the structure, which DFT may not use (12 atoms): 19 s on 4 vCPUs (AMD EPYC).", "r²SCAN single point, 9 runs (12 atoms): from 9 s (200 k-points, light settings) to 37 s (128 k-points, spin-polarised, light settings) on 4 vCPUs (Intel Xeon), summing to 3.3 min.", "r²SCAN single point, 8 runs (24 atoms, spin-polarised, light settings): from 11 s (64 k-points) to 40 s (100 k-points) on 16 vCPUs (Intel Xeon), summing to 2.6 min.", "r²SCAN relaxation, 2 runs (12 atoms, 243 k-points, spin-polarised, 5 steps): 17 to 22 s each on 16 vCPUs (Intel Xeon).", "r²SCAN single point with band energies (12 atoms, 243 k-points, bands at 127 k-points): 8 s on 16 vCPUs (Intel Xeon).", "Together these used 68 vCPU-minutes."]}}